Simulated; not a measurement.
{"material": "AlN with Mg on 16.7% of the cation sites and Ta on 8.33% of the cation sites, as a (0001) film at -2% biaxial strain", "series": ["AlN with 8 Mg on cation sites and 4 Ta on cation sites, in a cell of 48 formula units, as a film: the strain changes", "AlN with 2n Mg on cation sites and n Ta on cation sites, in a cell of 48 formula units, as a film at -2% strain: the number n changes"], "method": "Plane-wave PAW DFT in our DFT code, with static nuclei, in a neutral periodic cell of 48 formula units, Al36Mg8Ta4N48. Structures were searched with the learned potential PET-MAD, which also proposed the steps, and relaxed on r²SCAN+rVV10's forces at the k-point (¼, ¼, ¼). Values in r²SCAN, PBEsol and LDA are each relaxed again in that functional, on its own lattice, and HSE06's are single points on the r²SCAN+rVV10 structures. Energies, gaps and charges are taken on four k-points that include Γ, after a search for lower electronic states, which also tries spin in the main method, and in the others if the gap is narrow. A gap is between the last filled and the first empty level there, a defect's included. The smooth cutoff is centred at 570 eV, or 510 eV in HSE06. The film is a bulk cell with no surfaces, whose plane is held at this strain from the same composition's stress-free wurtzite phase (positive is tensile). Its height is free. The cations are in one fixed quasi-random arrangement. Coordinations are Hoppe's effective ones, with their weighted bond lengths. The layered structure is the wurtzite's own cell, relaxed with each column's mean buckling held at zero, so it needn't be a minimum. Two cells' levels are lined up by the mean electrostatic potential at their N atoms. There is no vibrational, surface or interface energy.", "known_errors": ["The checks against measurements give mean differences, for r²SCAN+rVV10 unless another method is named. Our marks were set beforehand. A value's is in brackets, and changes between compositions or stresses have to be within 50% of their size, with 80% going the right way.", "The lattice constant a, against AlScN and GaScN films: 0.8% off on 13 values (mark 1%); the changes are 31% off; 9 of 9 go the right way. This met our marks.", "The ratio c/a, against AlScN, AlBN, GaScN and ZnMgO films: 0.9% off on 20 values (mark 1.5%); the changes are 33% off; 12 of 12 go the right way. This met our marks.", "The HSE06 gap, against AlScN, AlBN, AlYN and ZnMgO films: 12% off on 13 values (mark 10%); the changes are 39% off; 7 of 8 go the right way. This missed our marks.", "The dopant's share past which rock salt is lower than wurtzite, against where it first appears in films: 33% off on 4 values (mark 25%). This missed our marks. It's 49% against 35 to 40% in AlScN, 37% against 58% in ZnMgO, and 19% against 30% in AlCrN.", "Other dopants weren't checked, nor the effects of vacancies or strain.", "VASP's r²SCAN+rVV10 differs by 1% on 7 energies (of 339 meV per formula unit on average).", "In undoped crystals, on 33 energies (of 350 meV per formula unit on average), the differences from the RPA are 3% for r²SCAN+rVV10, 5% for r²SCAN, 9% for PBEsol, 6% for LDA and 4% for HSE06.", "A doped cell's stress-free phases are searched twice, the second time harder. So a lower form may remain.", "Another quasi-random arrangement of the dopants changed 36 energies between phases by 5% on average, and 27 meV per formula unit at most."], "energy_over_the_wurtzite_phase_meV_per_formula_unit": {"layered hexagonal (held flat)": {"r²SCAN+rVV10": 476.2, "r²SCAN": 480.4, "PBEsol": 438.1, "LDA": 444.2, "HSE06": 474.5, "methods_agree_on_the_sign": "yes"}}, "lowest_of_these": {"r²SCAN+rVV10": "wurtzite", "r²SCAN": "wurtzite", "PBEsol": "wurtzite", "LDA": "wurtzite", "HSE06": "wurtzite"}, "changes": {"from": "AlN with Mg on 16.7% of the cation sites and Ta on 8.33% of the cation sites, as a (0001) film at 0% biaxial strain", "the layered hexagonal (held flat) phase's energy over the wurtzite phase's, in meV per formula unit": {"r²SCAN+rVV10": 159.2, "r²SCAN": 155.7, "PBEsol": 155.6, "LDA": 162.3, "HSE06": 156.5, "methods_agree_on_the_sign": "yes"}, "the wurtzite phase's gap, in eV": {"r²SCAN+rVV10": -0.22, "r²SCAN": -0.22, "PBEsol": -0.22, "LDA": -0.23, "HSE06": -0.22, "methods_agree_on_the_sign": "yes"}, "the wurtzite phase's last filled and first empty levels, in eV": {"HSE06": [0.07, -0.15]}}, "phases": {"wurtzite": {"search": "PET-MAD relaxed 17 starts, of which 17 kept this phase, and r²SCAN+rVV10 refined 1.", "r²SCAN+rVV10": {"a_A": 3.116, "c_A": 5.098, "c_over_a": 1.636, "mean_u": 0.3778, "least_and_most_buckling_of_a_column_A": [0.45, 0.73], "volume_per_cation_site_A3": 21.44, "by_element": {"Al": {"coordination": 3.9, "bond_A": 1.878, "bader_charge_e": 2.5}, "Mg": {"coordination": 3.9, "bond_A": 2.023, "bader_charge_e": 1.69}, "Ta": {"coordination": 3.9, "bond_A": 1.932, "bader_charge_e": 2.5}, "N": {"coordination": 3.9, "bond_A": 1.9, "bader_charge_e": -2.36}}, "mean_stress_in_the_plane_GPa": -8.4}, "r²SCAN": {"a_A": 3.12, "c_A": 5.106}, "PBEsol": {"a_A": 3.125, "c_A": 5.11}, "LDA": {"a_A": 3.1, "c_A": 5.067}, "gap_eV": {"r²SCAN+rVV10": 2.12, "r²SCAN": 2.13, "PBEsol": 1.77, "LDA": 1.75, "HSE06": 2.95}}, "layered hexagonal (held flat)": {"r²SCAN+rVV10": {"a_A": 3.116, "c_A": 4.55, "c_over_a": 1.46, "mean_u": 0.5, "least_and_most_buckling_of_a_column_A": [0.0, 0.0], "volume_per_cation_site_A3": 19.13, "by_element": {"Al": {"coordination": 3.3, "bond_A": 1.793, "bader_charge_e": 2.52}, "Mg": {"coordination": 3.7, "bond_A": 1.928, "bader_charge_e": 1.69}, "Ta": {"coordination": 3.8, "bond_A": 1.913, "bader_charge_e": 2.52}, "N": {"coordination": 3.4, "bond_A": 1.821, "bader_charge_e": -2.38}}, "mean_stress_in_the_plane_GPa": -44.5}, "r²SCAN": {"a_A": 3.12, "c_A": 4.575}, "PBEsol": {"a_A": 3.125, "c_A": 4.537}, "LDA": {"a_A": 3.1, "c_A": 4.483}, "gap_eV": {"r²SCAN+rVV10": 0.78, "r²SCAN": 0.82, "PBEsol": 0.49, "LDA": 0.42, "HSE06": 1.5}, "last_filled_and_first_empty_levels'_shifts_from_the_wurtzite_phase_eV": {"HSE06": [0.91, -0.54]}}}, "r²SCAN+rVV10_structure_of_the_wurtzite_phase": {"cell_A": [[9.349, 0.0, 0.0], [0.0, 10.795, 0.0], [0.0, 0.0, 10.197]], "fractional_positions": {"Al": "0.9995 0.0012 0.9961; 0.1613 0.2502 0.9998; 0.9970 0.1650 0.2459; 0.1572 0.4112 0.2508; 0.9977 0.0018 0.4994; 0.1589 0.2526 0.4915; 0.9922 0.1667 0.7516; 0.1564 0.4177 0.7557; 0.9973 0.4997 0.9998; 0.0016 0.6615 0.2548; 0.1632 0.9252 0.2564; 0.9961 0.4962 0.5022; 0.1571 0.7546 0.4980; 0.9922 0.6633 0.7512; 0.1587 0.9216 0.7556; 0.3321 0.1692 0.2575; 0.5030 0.4076 0.2547; 0.5048 0.2499 0.4897; 0.3330 0.4918 0.9999; 0.5060 0.7529 0.9899; 0.5022 0.9302 0.2577; 0.5057 0.7542 0.5010; 0.5073 0.9192 0.7523; 0.8302 0.2471 0.9973; 0.6698 0.1634 0.2514; 0.6708 0.9994 0.4988; 0.8337 0.2500 0.4992; 0.6738 0.1644 0.7489; 0.8336 0.4156 0.7503; 0.6679 0.4985 0.9937; 0.8397 0.7520 0.9894; 0.8366 0.9246 0.2522; 0.6719 0.4930 0.5072; 0.8389 0.7538 0.5036; 0.6768 0.6652 0.7529; 0.8354 0.9188 0.7516", "Mg": "0.1558 0.7553 0.9983; 0.3333 0.9997 0.0019; 0.5061 0.2499 0.0038; 0.3326 0.9988 0.4900; 0.5074 0.4145 0.7572; 0.3312 0.4904 0.4991; 0.6692 0.0006 0.9978; 0.8385 0.4097 0.2507", "Ta": "0.3312 0.1665 0.7401; 0.3304 0.6669 0.2510; 0.3322 0.6688 0.7545; 0.6723 0.6698 0.2474", "N": "0.0010 0.9994 0.1864; 0.1658 0.2482 0.1869; 0.9972 0.1648 0.4348; 0.1515 0.4141 0.4327; 0.9985 0.0036 0.6856; 0.1560 0.2552 0.6835; 0.9994 0.1690 0.9366; 0.1639 0.4165 0.9410; 0.0100 0.5069 0.1835; 0.1633 0.7531 0.2023; 0.9973 0.6638 0.4409; 0.1514 0.9123 0.4381; 0.9993 0.5004 0.6897; 0.1593 0.7520 0.6879; 0.9902 0.6578 0.9320; 0.1568 0.9238 0.9323; 0.3323 0.0016 0.2083; 0.5007 0.2455 0.2049; 0.3297 0.1807 0.4436; 0.5139 0.4159 0.4372; 0.3332 0.9914 0.6950; 0.5061 0.2409 0.6786; 0.3233 0.1771 0.9247; 0.5005 0.4274 0.9527; 0.3314 0.4950 0.1944; 0.4990 0.7575 0.1841; 0.3338 0.6774 0.4404; 0.5142 0.9097 0.4385; 0.3200 0.5039 0.6997; 0.5077 0.7474 0.6862; 0.3394 0.6608 0.9450; 0.4999 0.9060 0.9291; 0.6687 0.9970 0.2002; 0.8323 0.2375 0.1822; 0.6709 0.1639 0.4400; 0.8334 0.4155 0.4496; 0.6701 0.9979 0.6856; 0.8346 0.2512 0.6859; 0.6759 0.1710 0.9258; 0.8339 0.4158 0.9400; 0.6583 0.5063 0.1861; 0.8431 0.7525 0.1861; 0.6701 0.6649 0.4389; 0.8355 0.9146 0.4388; 0.6780 0.5072 0.6893; 0.8343 0.7527 0.6874; 0.6708 0.6674 0.9423; 0.8447 0.9113 0.9335"}}, "run_times": ["one phase's search with PET-MAD, and its r²SCAN+rVV10 relaxations in our DFT code, 2 runs (96 atoms): 186 to 250 s each on 8 vCPUs (AMD EPYC).", "one phase's r²SCAN+rVV10 relaxations in our DFT code as a clamped film, with starts and steps from PET-MAD (96 atoms): 176 s on 8 vCPUs (Intel Xeon).", "one route's r²SCAN+rVV10 relaxations and elastic bands in our DFT code, with starts and steps from PET-MAD (96 atoms): 993 s on 8 vCPUs (Intel Xeon).", "r²SCAN+rVV10 single points in our DFT code, with a search for lower electronic states and Bader charges (96 atoms): 858 s on 8 vCPUs (Intel Xeon).", "the phases, bands and saddle relaxed again in r²SCAN, in our DFT code, with steps from PET-MAD (96 atoms): 410 s on 8 vCPUs (AMD EPYC).", "r²SCAN single points in our DFT code, with a search for lower electronic states (96 atoms): 338 s on 8 vCPUs (Intel Xeon).", "the phases, bands and saddle relaxed again in PBEsol, in our DFT code, with steps from PET-MAD (96 atoms): 289 s on 8 vCPUs (AMD EPYC).", "PBEsol single points in our DFT code, with a search for lower electronic states (96 atoms): 562 s on 8 vCPUs (Intel Xeon).", "the phases, bands and saddle relaxed again in LDA, in our DFT code, with steps from PET-MAD (96 atoms): 357 s on 8 vCPUs (AMD EPYC).", "LDA single points in our DFT code, with a search for lower electronic states (96 atoms): 167 s on 8 vCPUs (AMD EPYC 9755).", "HSE06 single points in our DFT code, with a search for lower electronic states (96 atoms): 53 s on one H100."]}